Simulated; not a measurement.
{"formula": "ZnNi2O4", "space_group": "I4_1/amd", "property": "refractive index and optical absorption", "method": {"name": "r²SCAN+U by independent particles, moved to HSE06's gap, without excitons, local fields, phonons or spin–orbit coupling", "program": "dft", "known_error": "We have no test on magnets, and in our tests on 54 other crystals with direct gaps over 1.2 eV, it missed the refractive index measured below the gap by 3% on average."}, "notes": ["HSE06 can hold up moments and open a false gap in a compound that is really a metal, as many with one d electron or a mixed valence are.", "The onsets share the error of HSE06's gap. In our tests on 44 magnetic insulators of 3d metals, HSE06 missed the measured gap, mostly an edge of absorption, by 0.7 eV on average, and was usually too wide.", "Coordinates of k are in the reciprocal axes of the conventional cell.", "The remaining notes are on the crystal's structure and ground state.", "In our tests on oxides, the gap in r²SCAN with a U missed measured ones by 0.5 eV on average, and was about as often too wide as too narrow.", "r²SCAN+U can choose the wrong magnetic order, or give one to a crystal that really has none.", "With a U, an order of the d orbitals can distort a crystal far more than it really does."], "caution": "Some of these results are doubtful; see the notes after them.", "values": {"refractive_index_at_long_wavelengths": 2.58, "electronic_permittivity": 6.68, "refractive_index_at_589_nm": 3.47, "refractive_index_at_589_nm_by_polarisation": {"across c": 3.22, "along c": 3.93}, "birefringence_at_long_wavelengths": 0.278, "birefringence_at_589_nm": 0.713, "abbe_number": null, "onset_of_direct_absorption_at_1_per_μm_eV": 1.99, "onset_above_band_gap_eV": 0.36, "onset_of_direct_absorption_at_10_per_μm_eV": 2.12, "direct_absorption_at_589_nm_per_μm": 8.5, "efficiency_of_an_ideal_solar_cell_0.5_μm_thick_by_direct_absorption_percent": 17.9}, "structure": {"origin_choice": 2, "cell": {"a": 5.602, "c": 8.801}, "sites": [["Zn", "4a", 0, 0.75, 0.125], ["Ni", "8d", 0, 0, 0.5], ["O", "16h", 0, 0.0241, 0.2618]], "relaxed_in": "r²SCAN+U (U = 2.4 eV on Ni)", "starting_structure": "a calculated one from the Materials Project"}, "ground_state": {"method": "r²SCAN+U", "program": "dft", "energy_above_hull_meV_per_atom": 0, "magnetic_order": "ferromagnetic", "kind_of_order_is_decided_in_this_method": false}, "notes_on_the_results": {"notes": ["Every transition is moved up by 1.54 eV, which makes the least direct gap 1.99 eV, as in HSE06. The band gap in HSE06 is 1.64 eV, and without phonons nothing is absorbed between the two.", "The transition across r²SCAN+U's least direct gap, at a point near k = (0.4, 0.4, 0.5), is weak: its Kane energy 2|p|²/m is 0.05 eV, as a mean over polarisations (0.07 across c and 0.00 along c). The first transition at that point whose mean Kane energy is 1 eV or more lies 2.95 eV higher.", "Up to 9 eV, the mean ε₂, smoothed, has peaks of 5.0 at 2.7 eV, 6.0 at 4.1 eV, 6.8 at 5.5 eV and 4.6 at 6.6 eV.", "Light of 589 nm lies above the direct gap, so the index there is the real part of a complex one, which we haven't tested and which can change fast with the wavelength. The mean index doesn't rise from 656 nm to 486, where it is 3.06 and 2.95, so it has no Abbe number.", "Sunlight (AM1.5G) offers 24.4 mA/cm² above the band gap of 1.64 eV, of which a film 500 nm thick on a mirror, with no reflection at its front, absorbs 14.7 by direct transitions. With only the radiative loss of a perfect absorber with that gap, a film's efficiency would be 17.9%. With so indirect a gap a real film also absorbs with a phonon's help, as silicon does, and could be far more efficient. That is as uncertain as the absorption near the edge.", "The shift exceeds the gap that it corrects, so the strength of the absorption near the edge is uncertain. Where that absorption is strong, the index is uncertain too, even at long wavelengths. In a magnet one shift for all transitions is crude, and those within an ion's own shell, which colour many such crystals, are missing.", "The remaining notes are on the crystal's structure and ground state.", "The crystal's relaxation began in space group Fd-3m with 14 atoms in the primitive cell, and didn't keep that symmetry.", "The magnetic order is undecided, since the lowest states are too close to rank with confidence."]}, "run_times": {"this_property": ["HSE06 single point with band energies (14 atoms, 75 k-points, bands at 5 k-points, spin-polarised): 42 s on 16 vCPUs (AMD EPYC).", "r²SCAN+U single point with independent-particle optics, 2 runs (14 atoms, 9×9×9 k-mesh, spin-polarised): 45 s (1 k-point for the optics, 37 empty bands) and 6.1 min (55 empty bands) on 16 vCPUs (AMD EPYC).", "Together these used 2.0 vCPU-hours."]}}